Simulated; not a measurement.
{"material": "P6/mmm CoSn(0001) on P-3m1 TiSe₂(0001)", "family": "joints between two conductors", "design": {"substrate": "TiSe2", "film": "CoSn", "fit": 1}, "method": "One abrupt interface between two stoichiometric slabs in vacuum, at 0 K, with the film strained to the substrate. Indices are on the axes of each space group's standard setting. Each crystal was relaxed beforehand in r²SCAN+rVV10 in VASP. The learned potential PET-MAD ranked its faces and endings, and with D3 chose the arrangement, and but for magnetic metals and some other magnets set the film's thinning and inner displacements and each slab's far face, which DFT holds as they are. r²SCAN+rVV10 in our DFT code (PAW, 480 eV, dipole correction) relaxed up to 6 Å on each side of the interface, and the same atoms of each slab alone, for up to three pairs of endings. The values are those of the pair with the highest work of separation less the cost of its two cuts, which is the potential's less what the bare slabs gain in DFT.", "check_against_measurements": {"summary": "The works were compared with published values for 30 pairs. The 6 pairs of solid elements, whose values rest on estimated surface energies, were 0.27 J/m² off (root mean square), but the 24 of a metal on a carbide, nitride or boride, mostly measured as liquid drops and then raised by 28% (the median by which the solid metals' calculated surface energies exceed their liquids' measured surface tensions), were 1.3 J/m² too high on average, and their differences hardly beat predicting none (1.15 against 1.26 J/m²). The work functions of 41 faces, nearly all of elements, were 0.31 eV off, and 0.11 eV too low on average. Works between other compounds, and the distance, are unchecked. About a fifth of the library was added after this comparison: most of its magnets, ordered alloys and semimetals, every crystal of over 24 atoms, and those with Pr, Nd or a noble gas.", "properties": {"work of separation": {"bar": "missed, with an error in a change of 1.18 J/m², against a bar of 0.45 and 1.44 for predicting no change", "least_change_taken_as_resolved": "1.45 J/m²"}, "contact potential": {"bar": "missed, with an error in a change of 0.41 eV, against a bar of 0.30 and 0.82 for predicting no change", "least_change_taken_as_resolved": "0.45 eV"}}}, "warnings": ["CoSn is taken to have no magnetic order, and so has no spin here, whether or not r²SCAN would give it a moment.", "Nothing tests how far the two crystals would react in time, or whether this interface could be grown. Other faces, endings or oxygen contents can give very different values."], "caution": "Some of these results are doubtful; see the notes after them.", "substrate": {"formula": "TiSe2", "space_group": "P-3m1", "lattice_lengths_A": [3.546, 3.546, 6.074], "face": "(0001)", "cells_in_the_ending": 1, "outer_planes_before_relaxing": "Se, Ti at 1.5 Å", "on_the_relaxed_bare_face": "each element's outermost atom lies at a depth of 0.0 Å for Se and 1.5 Å for Ti", "bare_work_function_eV": 5.5}, "film": {"formula": "CoSn", "space_group": "P6/mmm", "lattice_lengths_A": [5.231, 5.231, 4.174], "face": "(0001)", "cells_in_the_ending": 1, "outer_planes_before_relaxing": "Co₃Sn, Sn₂ at 2.1 Å", "on_the_relaxed_bare_face": "each element's outermost atom lies at a depth of 0.0 Å for Sn and 0.3 Å for Co", "note": "The lattice lengths are the unstrained crystal's, and the bare levels the strained film's.", "bare_work_function_eV": 4.75}, "fit": "4 cells of CoSn(0001) on 9 of TiSe₂(0001), with [2-1-10] along [11-20], in 98.0 Å² and 126 atoms; the film is strained by +1.7% and +1.7% in the plane and −0.8% along its normal", "values": {"work_of_separation_J_per_m2": 1.37, "shortest_distance_across_A": 2.34, "contact_potential_eV": -0.75}, "standard_errors": {}, "definitions": {"work_of_separation_J_per_m2": "The energy to part the interface into two relaxed slabs, with the film still strained.", "shortest_distance_across_A": "The shortest distance between an atom of the substrate and one of the film.", "contact_potential_eV": "The film's work function less the substrate's, on the bare faces that join."}, "search": ["the learned potential PET-MAD, with D3's dispersion, relaxed 32 placings of 3 pairs of endings, and has a work of separation of 1.52 J/m² for this one", "TiSe₂ ends, before relaxing and in one cell of its face, in Se, Ti at 1.5 Å", "CoSn ends, before relaxing and in one cell of its face, in Co₃Sn, Sn₂ at 2.1 Å"], "other_endings": ["in the same DFT with CoSn ending in Sn, Co₃Sn at 2.1 Å (the cut goes through a plane of Sn₂, and leaves it partly filled, with Sn), which ranks 0.95 J/m² behind: contact potential −0.89 eV and work of separation 0.47 J/m², with a bare work function of 4.62 eV for CoSn and Sn–Se nearest across (its joined cell's furthest atom, of Sn, moved 0.27 Å)", "in the same DFT with CoSn ending in Sn₂, Co₃Sn at 2.1 Å, which ranks 0.97 J/m² behind: contact potential −0.93 eV and work of separation 0.39 J/m², with a bare work function of 4.57 eV for CoSn and Sn–Se nearest across (its joined cell's furthest atom, of Ti, moved 0.07 Å)"], "bonding": "shortest distance across 2.34 Å (Co–Se, the film's atom first); contacts within 1.17 times their covalent radii and 0.7 Å of both atoms' shortest: Co–Se 12.2 per nm² at 2.34–2.48 Å, Sn–Se 1.0 per nm² at 2.61 Å", "structure": {"cell_A": [[10.638, 0.0, 0.0], [-5.319, 9.213, 0.0], [0.0, 0.0, 35.84]], "symbols": "Se Ti Se Se Ti Se Se Ti Se Se Ti Se Se Ti Se Se Ti Se Se Ti Se Se Ti Se Se Ti Se Se Ti Se Se Ti Se Se Ti Se Se Ti Se Se Ti Se Se Ti Se Se Ti Se Se Ti Se Se Ti Se Sn Sn Co Co Co Sn Sn Sn Co Co Co Sn Sn Sn Co Co Co Sn Sn Sn Co Co Co Sn Sn Sn Co Co Co Sn Sn Sn Co Co Co Sn Sn Sn Co Co Co Sn Sn Sn Co Co Co Sn Sn Sn Co Co Co Sn Sn Sn Co Co Co Sn Sn Sn Co Co Co Sn Sn Sn Co Co Co Sn", "substrate_atoms": 54, "positions_from_the_learned_potential_A": [[1.77, 1.02, 7.07], [5.31, 9.2, 8.59], [-0.0, 2.05, 10.11], [1.78, 0.9, 13.11], [10.61, 0.01, 14.71], [0.1, 2.16, 16.14], [-0.0, 4.09, 7.07], [8.86, 3.06, 8.59], [-1.78, 5.12, 10.11], [-0.1, 4.03, 12.97], [8.85, 3.06, 14.69], [-1.62, 5.14, 16.14], [-1.78, 7.17, 7.07], [7.08, 6.13, 8.59], [-3.55, 8.19, 10.11], [-1.88, 7.22, 13.11], [7.09, 6.11, 14.71], [-3.55, 8.18, 16.5], [5.32, 1.02, 7.07], [-1.78, 9.2, 8.59], [3.54, 2.05, 10.11], [5.31, 1.01, 13.21], [3.57, 0.01, 14.72], [3.44, 2.17, 16.15], [3.54, 4.09, 7.07], [1.76, 3.06, 8.59], [1.77, 5.12, 10.11], [3.64, 4.03, 12.98], [1.77, 3.03, 14.33], [1.77, 5.11, 15.71], [1.77, 7.17, 7.07], [-0.01, 6.13, 8.59], [-0.0, 8.19, 10.11], [1.77, 7.28, 12.97], [-0.03, 6.15, 14.33], [0.06, 8.04, 16.15], [8.86, 1.02, 7.07], [1.76, 9.2, 8.59], [7.09, 2.05, 10.11], [8.87, 1.02, 13.21], [7.09, 0.02, 14.68], [7.09, 2.04, 16.49], [7.09, 4.09, 7.07], [5.31, 3.06, 8.59], [5.32, 5.12, 10.11], [7.09, 4.1, 13.21], [5.33, 3.06, 14.68], [5.16, 5.14, 16.15], [5.32, 7.17, 7.07], [3.54, 6.13, 8.59], [3.54, 8.19, 10.11], [5.42, 7.22, 13.11], [3.57, 6.16, 14.33], [3.49, 8.04, 16.14], [-0.88, 3.58, 28.77], [7.1, 2.04, 28.77], [7.1, 0.51, 26.66], [5.76, 2.8, 26.66], [8.42, 2.81, 26.66], [7.1, 5.11, 26.69], [-0.88, 3.58, 24.6], [7.1, 2.04, 24.59], [7.1, 0.5, 22.53], [5.76, 2.81, 22.53], [8.43, 2.81, 22.53], [7.1, 5.11, 22.52], [-0.87, 3.59, 20.44], [7.1, 2.04, 20.47], [7.1, 0.54, 18.42], [5.79, 2.8, 18.42], [8.4, 2.8, 18.42], [7.09, 5.11, 18.59], [4.44, 3.58, 28.77], [1.78, 2.04, 28.77], [1.78, 0.51, 26.66], [0.44, 2.8, 26.66], [3.1, 2.81, 26.66], [1.78, 5.11, 26.69], [4.44, 3.58, 24.6], [1.78, 2.04, 24.59], [1.78, 0.52, 22.54], [0.45, 2.81, 22.54], [3.1, 2.82, 22.54], [1.78, 5.11, 22.55], [4.42, 3.59, 20.45], [1.78, 2.07, 20.46], [1.78, 0.46, 18.48], [0.41, 2.73, 18.4], [3.14, 2.73, 18.4], [1.78, 5.11, 18.35], [-3.54, 8.18, 28.77], [4.44, 6.65, 28.77], [4.44, 5.11, 26.66], [3.1, 7.41, 26.66], [5.76, 7.42, 26.66], [9.76, 0.5, 26.69], [-3.54, 8.18, 24.6], [4.44, 6.65, 24.59], [4.43, 5.11, 22.54], [3.1, 7.41, 22.54], [5.76, 7.41, 22.54], [9.75, 0.5, 22.52], [-3.54, 8.19, 20.51], [4.42, 6.64, 20.46], [4.52, 5.12, 18.4], [3.16, 7.49, 18.4], [5.8, 7.44, 18.49], [9.75, 0.51, 18.59], [1.78, 8.18, 28.77], [-0.88, 6.65, 28.77], [-0.88, 5.11, 26.66], [-2.21, 7.41, 26.66], [0.44, 7.42, 26.66], [4.44, 0.5, 26.69], [1.78, 8.18, 24.6], [-0.88, 6.65, 24.59], [-0.87, 5.11, 22.54], [-2.2, 7.41, 22.54], [0.45, 7.41, 22.54], [4.44, 0.5, 22.52], [1.78, 8.17, 20.45], [-0.86, 6.64, 20.46], [-0.97, 5.12, 18.4], [-2.25, 7.44, 18.49], [0.4, 7.49, 18.4], [4.44, 0.51, 18.59]], "relaxed_positions_A": [[1.77, 1.02, 7.07], [5.31, 9.2, 8.59], [-0.0, 2.05, 10.11], [1.77, 0.89, 13.16], [10.6, 0.02, 14.75], [0.11, 2.18, 16.17], [-0.0, 4.09, 7.07], [8.86, 3.06, 8.59], [-1.78, 5.12, 10.11], [-0.1, 4.04, 13.01], [8.84, 3.06, 14.71], [-1.6, 5.14, 16.17], [-1.78, 7.17, 7.07], [7.08, 6.13, 8.59], [-3.55, 8.19, 10.11], [-1.88, 7.23, 13.16], [7.09, 6.11, 14.75], [-3.54, 8.18, 16.53], [5.32, 1.02, 7.07], [-1.78, 9.2, 8.59], [3.54, 2.05, 10.11], [5.3, 1.01, 13.24], [3.57, 0.01, 14.75], [3.44, 2.18, 16.16], [3.54, 4.09, 7.07], [1.76, 3.06, 8.59], [1.77, 5.12, 10.11], [3.65, 4.03, 13.01], [1.78, 3.04, 14.35], [1.77, 5.12, 15.73], [1.77, 7.17, 7.07], [-0.01, 6.13, 8.59], [-0.0, 8.19, 10.11], [1.77, 7.28, 13.01], [-0.03, 6.16, 14.35], [0.07, 8.02, 16.17], [8.86, 1.02, 7.07], [1.76, 9.2, 8.59], [7.09, 2.05, 10.11], [8.88, 1.01, 13.25], [7.08, 0.02, 14.71], [7.09, 2.04, 16.49], [7.09, 4.09, 7.07], [5.31, 3.06, 8.59], [5.32, 5.12, 10.11], [7.1, 4.11, 13.24], [5.34, 3.05, 14.71], [5.14, 5.14, 16.17], [5.32, 7.17, 7.07], [3.54, 6.13, 8.59], [3.54, 8.19, 10.11], [5.43, 7.23, 13.16], [3.57, 6.15, 14.35], [3.48, 8.02, 16.17], [-0.89, 3.58, 28.78], [7.09, 2.04, 28.79], [7.1, 0.51, 26.67], [5.76, 2.8, 26.67], [8.42, 2.82, 26.67], [7.09, 5.11, 26.7], [-0.88, 3.58, 24.61], [7.1, 2.04, 24.61], [7.1, 0.51, 22.53], [5.77, 2.81, 22.53], [8.42, 2.81, 22.53], [7.09, 5.11, 22.54], [-0.88, 3.58, 20.45], [7.1, 2.04, 20.44], [7.1, 0.51, 18.4], [5.77, 2.8, 18.39], [8.42, 2.8, 18.4], [7.09, 5.12, 18.56], [4.43, 3.58, 28.78], [1.78, 2.04, 28.79], [1.78, 0.51, 26.67], [0.44, 2.8, 26.67], [3.1, 2.82, 26.67], [1.77, 5.11, 26.7], [4.43, 3.58, 24.61], [1.78, 2.04, 24.61], [1.78, 0.51, 22.55], [0.45, 2.82, 22.54], [3.11, 2.82, 22.54], [1.78, 5.11, 22.53], [4.44, 3.58, 20.45], [1.77, 2.06, 20.47], [1.77, 0.48, 18.49], [0.41, 2.73, 18.42], [3.14, 2.72, 18.42], [1.78, 5.11, 18.34], [-3.55, 8.19, 28.78], [4.43, 6.65, 28.79], [4.44, 5.11, 26.67], [3.1, 7.41, 26.67], [5.76, 7.42, 26.67], [9.75, 0.5, 26.7], [-3.54, 8.19, 24.61], [4.44, 6.65, 24.61], [4.43, 5.11, 22.54], [3.1, 7.41, 22.54], [5.76, 7.42, 22.55], [9.75, 0.51, 22.53], [-3.55, 8.19, 20.51], [4.42, 6.64, 20.47], [4.53, 5.13, 18.43], [3.16, 7.49, 18.42], [5.78, 7.44, 18.49], [9.76, 0.51, 18.57], [1.77, 8.19, 28.78], [-0.88, 6.65, 28.79], [-0.88, 5.11, 26.67], [-2.22, 7.41, 26.67], [0.44, 7.42, 26.67], [4.43, 0.5, 26.7], [1.78, 8.19, 24.61], [-0.88, 6.65, 24.61], [-0.88, 5.11, 22.54], [-2.21, 7.41, 22.55], [0.45, 7.42, 22.54], [4.44, 0.51, 22.54], [1.78, 8.18, 20.45], [-0.87, 6.64, 20.47], [-0.98, 5.13, 18.43], [-2.24, 7.43, 18.49], [0.39, 7.5, 18.43], [4.43, 0.51, 18.56]], "largest_force_eV_per_A": 0.019}, "notes_on_the_results": {"warnings": ["TiSe₂ has few states at its Fermi level, which its faces, strain or doping can therefore move, and it's calculated without spin–orbit coupling."]}, "run_times": ["structure search with the learned potential PET-MAD and D3 (126 atoms): 179 s on 16 vCPUs (AMD EPYC).", "r²SCAN+rVV10 relaxation of a slab in our DFT code, 7 runs (54 to 126 atoms): 36 to 1,277 s each on 16 vCPUs (AMD EPYC).", "r²SCAN+rVV10 single point of a slab in our DFT code, 3 runs (126 atoms): 412 to 487 s each on 60 vCPUs (AMD EPYC, Intel Xeon).", "r²SCAN+rVV10 single point of a slab in our DFT code, 4 runs (54 to 72 atoms): 134 to 275 s each on 16 vCPUs (AMD EPYC)."]}